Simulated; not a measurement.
{"formula": "PbEuBr4", "space_group": "R-3m", "property": "relaxed structure and formation energy", "method": {"name": "r²SCAN+rVV10", "program": "dft", "known_error": "On layered crystals in our tests, it missed measured formation enthalpies by 0.08 eV per atom and volumes by 1.9% on average. Its competing phases and elements may have used any of our builds. Put on one zero, their energies agreed within 0.13 meV per atom in nine of ten, but about one magnetic run in fifty ended in another state."}, "notes": ["A learned potential took the relaxation's first steps, and DFT finished it. No distortion of lower symmetry was looked for, except any that an order of spins or orbitals brings, so the crystal may be unstable against one.", "The hull is built from a list of measured and predicted phases of these elements, in the same method. Most of those were relaxed by a learned potential and then loosely by DFT, which in a few left the potential's cell as it was.", "Without spin–orbit coupling, which lowers free atoms of Tl, Pb, Bi and Po, the cohesive energy is too high.", "A label such as Pb1 counts that element's sites, in the structure's order.", "r²SCAN can make the volume of a compound of divalent Eu 5% too small."], "caution": "Some of these results are doubtful; see the notes after them.", "structure": {"cell": {"a": 4.434, "c": 74.494}, "sites": [["Pb", "3a", 0, 0, 0], ["Pb", "3b", 0, 0, 0.5], ["Eu", "6c", 0, 0, 0.0835], ["Br", "6c", 0, 0, 0.1888], ["Br", "6c", 0, 0, 0.2712], ["Br", "6c", 0, 0, 0.3555], ["Br", "6c", 0, 0, 0.4382]], "relaxed_in": "r²SCAN+rVV10", "before_relaxation": {"source": "a calculated one, made by putting other elements into a structure from the Materials Project or the Crystallography Open Database and relaxing it with the learned potential PET-OMat", "space_group": "R-3m", "cell": {"a": 4.513, "c": 84.185}, "sites": [["Pb", "3a", 0, 0, 0], ["Pb", "3b", 0, 0, 0.5], ["Eu", "6c", 0, 0, 0.0834], ["Br", "6c", 0, 0, 0.1863], ["Br", "6c", 0, 0, 0.2685], ["Br", "6c", 0, 0, 0.353], ["Br", "6c", 0, 0, 0.4354]]}}, "values": {"formation_energy_eV_per_atom": -1.64, "energy_above_hull_meV_per_atom": 52, "cohesive_energy_eV_per_atom": 3.54, "band_gap_eV": 0.0, "states_at_fermi_level_per_eV_per_atom": 0.12, "unenhanced_sommerfeld_coefficient_mJ_per_K2_per_mol_of_atoms": 0.28, "density_g_per_cm3": 5.33, "volume_Å3_per_atom": 35.23, "magnetic_order": "ferromagnetic", "kind_of_order_is_decided_in_this_method": false, "net_moment_μB_per_formula_unit": 6.99, "formation_energy_with_spin_orbit_eV_per_atom": -1.591, "band_gap_with_spin_orbit_eV": 0.0, "states_at_fermi_level_with_spin_orbit_per_eV_per_atom": null, "dimensions_of_bonding": 2, "is_polar": false, "nearest_neighbours_Å": {"Eu–Br": 3.01, "Pb–Br": 3.04}, "neighbours": {"Pb1 and Pb2": "6 Br at 3.04 to 3.05 Å [PbBr₆ octahedron, angles 87 to 93°]", "Eu": "6 Br at 3.01 Å [EuBr₆ octahedron, angles 85 to 95°]", "Br1 and Br3": "3 Pb at 3.04 to 3.05 Å", "Br2 and Br4": "3 Eu at 3.01 Å"}, "lowest_mixture_of_other_formulas": [{"formula": "EuBr2", "space_group": "P4/n", "share_of_atoms": 0.5, "formation_energy_eV_per_atom": -2.329, "structure_is_from": "the Materials Project"}, {"formula": "PbBr2", "space_group": "Pnma", "share_of_atoms": 0.5, "formation_energy_eV_per_atom": -1.055, "structure_is_from": "the Materials Project"}], "energy_above_that_mixture_meV_per_atom": 52}, "notes_on_the_results": {"notes": ["The values with spin–orbit coupling rest on a further run, with no atom moved and the spins started along c. All the others leave it out. In our tests on four compounds of Pb, formation energies lay 0.12 eV per atom below measured enthalpies on average without the coupling, and 0.03 below with it. The states vary steeply with energy near the Fermi level, so their average can be far from the density at that level itself.", "The states at the Fermi level are averaged over about 0.1 eV. Its bands overlap so little that this average may be what gives it most of them, so they and the Sommerfeld coefficient are only rough.", "Through its 6 Br, each Pb shares edges with 6 Pb. Through its 6 Br, Eu shares edges with 6 Eu.", "The strongest bonds, judged by their lengths, form layers, and the shortest contact between those is Br–Br at 3.91 Å.", "The formation energy is relative to fcc Pb, distorted bcc Eu (antiferromagnetic in r²SCAN+rVV10) and solid Br₂.", "Another structure of this formula, one from OQMD in space group P3m1, is level with the crystal, and has nearly the same volume.", "The magnetic order is undecided, since the lowest states are too close to rank with confidence.", "Any gap is under 0.05 eV, as the valence and conduction bands touch or nearly do. They are at most 0.04 eV apart. r²SCAN puts europium's filled 4f states too high, which often closes a gap, and then makes its magnetic order unreliable. In that functional the crystal's electrons nearly fill whole bands, so the real one may well be a semiconductor.", "With spin–orbit coupling it has no gap, as the valence and conduction bands, of both spins together, touch.", "r²SCAN+rVV10 can choose the wrong magnetic order in a metal."]}, "run_times": {"relaxation_and_ground_state": ["r²SCAN+rVV10 single point, 4 runs (12 atoms, spin-polarised): from 17 s (25 k-points) to 31 s (64 k-points, light settings) on 4 vCPUs (Intel Xeon), summing to 88 s.", "r²SCAN+rVV10 single point, 15 runs (spin-polarised, light settings): from 9 s (12 atoms, 64 k-points) to 53 s (24 atoms, 64 k-points) on 16 vCPUs (Intel Xeon), summing to 5.8 min.", "r²SCAN+rVV10 relaxation, 4 runs (12 atoms, spin-polarised): from 25 s (121 k-points, 2 steps) to 39 s (242 k-points, 2 steps) on 16 vCPUs (Intel Xeon), summing to 2.1 min.", "r²SCAN+rVV10 single point with band energies, 4 runs (12 atoms, 242 k-points, spin-polarised): from 13 s (bands at 6 k-points) to 50 s (bands at 61 k-points) on 16 vCPUs, summing to 1.8 min.", "r²SCAN+rVV10 single point with density of states (12 atoms, 49 k-points, 392-point k-mesh for the density of states, spin-polarised): 74 s on 16 vCPUs (Intel Xeon).", "r²SCAN+rVV10+SOC single point with density of states (12 atoms, 49 k-points, 392-point k-mesh for the density of states): 62 s on 16 vCPUs (Intel Xeon).", "r²SCAN+rVV10+SOC single point with band energies (12 atoms, 49 k-points, bands at 11 k-points): 31 s on 16 vCPUs (Intel Xeon).", "Together these used 3.4 vCPU-hours."]}}